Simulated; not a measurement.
{"title": "Co-reactant's ligand exchange, on α-cristobalite SiO₂(101) with 4.9 single silanols per nm²: first Ni(iPr-amd)₂ binds at O–H and loses iPr-amd as HiPr-amd; and in this step H₂O replaces the grafted group's iPr-amd with OH, releasing HiPr-amd, helped by one H₂O from the gas, which passes the proton on", "sort": "co-reactant's ligand exchange", "process": "Steps of this sort occur in a co-reactant's half-cycle of atomic layer deposition. These molecules and this surface are one of many combinations that were calculated for comparison, and need not be a working process.", "equation": "O–Ni(iPr-amd)* + H₂O + H₂O → O–Ni(OH)* + HiPr-amd + H₂O", "notation": "A star marks what is bound to the surface. The atoms before a grafted atom count the surface's hydrogens that its ligands have taken, and it may be bonded to more. iPr-amd is N,N'-diisopropylacetamidinato. Energies from the gas include the helping molecule's own adsorption.", "surface": "α-cristobalite SiO₂(101) with 4.9 single silanols per nm², carrying the product of O–H* + Ni(iPr-amd)₂ → O–Ni(iPr-amd)* + HiPr-amd. Its Ni atom is bonded to one O and one OH of the face's own", "molecules": ["Ni(iPr-amd)₂, bis(N,N'-diisopropylacetamidinato)nickel", "H₂O, water", "HiPr-amd, N,N'-diisopropylacetamidine"], "series": [{"series": "on α-cristobalite SiO₂(101) with 4.9 single silanols per nm²: first M(iPr-amd)₂ binds at O–H and loses iPr-amd as HiPr-amd; and in this step H₂O replaces the grafted group's iPr-amd with OH, releasing HiPr-amd, helped by one H₂O from the gas, which passes the proton on", "what_changes": "the central atom M", "here": "Ni"}, {"series": "on α-cristobalite SiO₂(101) with 4.9 single silanols per nm²: first NiL₂ binds at O–H and loses L as HL; and in this step H₂O replaces the grafted group's L with OH, releasing HL, helped by one H₂O from the gas, which passes the proton on", "what_changes": "the ligand L", "here": "iPr-amd"}, {"series": "on α-cristobalite SiO₂(101) with 4.9 single silanols per nm²: first Ni(iPr-amd)₂ binds at O–H and loses iPr-amd as HiPr-amd; and in this step H₂O replaces the grafted group's iPr-amd with OH, releasing HiPr-amd, with or without a helper, whose own adsorption counts in energies from the gas", "what_changes": "the helping molecule", "here": "one H₂O from the gas, which passes the proton on"}], "method": {"slab": "The slab was cut from the bulk crystal, with two sheets of tetrahedra. Its lowest layers are held at the bulk's places, and their cut bonds are capped with H. Its top was annealed with the learned potential PET-MAD-S 1.6, and r²SCAN+rVV10 then chose among several forms. The cell has r²SCAN+rVV10's own lattice constants. For this record DFT relaxed all but the 40 held atoms of the slab's 139 (NiSi₃₂C₈H₃₂N₂O₆₄), in a periodic cell of 12.86 by 12.86 Å at 99° (1.63 nm²) that is 27.5 Å high.", "dft": "Plane-wave PAW DFT in our DFT code, with a cutoff of 540 eV (around which the plane waves fade out), the Γ point alone, Gaussian smearing of 0.01 eV and a dipole correction. Each gas is one molecule in a box, at the same cutoff. Structures were converged on r²SCAN+rVV10's own forces, to 0.03 eV/Å unless a doubt says otherwise, by our optimiser, in which a learned potential only chooses the next point. Each energy is then a single point with a search for lower electronic states, magnetic ones included. The values in HSE06-D3(BJ), rev-vdW-DF2, RPBE and ωB97M-V are such single points on r²SCAN+rVV10's structures, and not those methods' own minima or saddles. RPBE has no dispersion term, so can put a state that dispersion binds, as it does a large adsorbed molecule, far too high.", "search": "Paths were searched with the potential PET-MAD (PET-MAD-S 1.6, learned from r²SCAN without spin), with D3(BJ) added. From 2 choices of reacting atoms it relaxed 224 poses with the bonds half made, tried to climb from 32 of them to saddles, and drove the bonds from 20 other starts, and found 31 paths, repeats included. A second learned potential made 188 further searches for saddles and relaxed 200 poses of the adsorbed gas. The path that is given began as the second potential's proposal. 5 of the lowest paths were then tried in DFT. The record gives one that runs downhill from the gas if there is one, and otherwise the lowest, preferring those without side reactions. Each saddle has a negative curvature in DFT, and was followed down on both sides. A lower path, or another reaction altogether, may exist. Any barrier between the gas and the path's start wasn't searched for in DFT.", "zero_point_terms": "They are harmonic, from the vibrations of 17 atoms at and around the reacting bonds, with all the others held. Each is for r²SCAN+rVV10's own states, and needn't suit a method whose value is between others. None is given for a value whose free molecule isn't wholly among those atoms.", "warnings": "The optimiser's points go through the program's interface for dynamics, which can warn of a trajectory's energy whenever the search jumps to an unrelated structure. A real change of electronic state at a given structure shows against its single point, and is then listed as a doubt."}, "known_errors": ["This sort of step missed our check against measurements. Against 4 measured apparent activation energies, of silanes with silica's OH and of water with Al–CH₃, with zero-point terms added, r²SCAN+rVV10 was off by 0.27 eV on average (31% of their mean size), and too low in 2. On the same structures the error was 0.26 eV (30%) in HSE06-D3(BJ), 0.28 eV (33%) in rev-vdW-DF2, 0.48 eV (56%) in RPBE. Of 5 differences over 0.3 eV between those cases, r²SCAN+rVV10 had the right sign in 3, and was off by 0.45 eV (55%) on average. One reference was measured in supercritical CO₂, and one is our slope through two measured rates. No barrier of a metal precursor, or on a nitride, was checked. As a rough test of energies, one molecule's ligand exchanges in r²SCAN+rVV10 released this share of a whole cycle's measured heat, which includes the film's condensation: 72% for Al₂O₃.", "In 97 random steps of this kind, searched with one potential, a second search with twice the tries found a path more than 0.1 eV lower, or one with no barrier, in 16, where barriers averaged 0.9 eV. Three slower ones hadn't ended, and neither search can find a mechanism that wasn't among its routes.", "On our structures, mostly of non-metals, VASP's single points repeated 133 of r²SCAN+rVV10's barriers to 0.008 eV on average (1% of their mean size), and 159 reaction energies to 0.012 eV (1%). A finer k-mesh moved such values by under 0.01 eV on average (under 1%), and by 0.17 eV at most.", "Energies are electronic ones, extrapolated to no smearing, with no zero-point, thermal or entropy terms and no spin–orbit coupling. They hold for this slab and coverage, and the slab's size wasn't varied for this case."], "doubts": ["Some of these results are doubtful; see the notes after them."], "reacting_bonds": {"site_and_mechanism": "at the grafted Ni, with H₂O passing the proton on", "bonds_to_form": ["H141–O143", "H144–N116", "Ni112–O140"], "bonds_to_break": ["O143–H144", "O140–H141"], "bonds_free_to_break_or_stay": ["Ni112–N116", "Ni112–N119"]}, "outcome": "One saddle was found on the path. The path's largest rise is from the adsorbed complex to the products apart.", "values": [{"quantity": "barrier", "definition": "The energy of the saddle less that of the adsorbed complex. The path itself starts 0.61 eV above the latter, and no barrier between those two was calculated.", "eV": {"r²SCAN+rVV10": 0.74, "HSE06-D3(BJ)": 0.57, "rev-vdW-DF2": 1.27, "RPBE": 0.53, "ωB97M-V": 0.71}, "agreement": "The slab's 4 methods with dispersion span 0.70 eV, or 95% of r²SCAN+rVV10's value.", "zero_point_term_to_add_eV": {"r²SCAN+rVV10": -0.2}}, {"quantity": "saddle's energy from the gas", "definition": "The energy of the saddle less that of the reactants apart. It's negative where the saddle lies below the gas's level.", "eV": {"r²SCAN+rVV10": -0.96, "HSE06-D3(BJ)": -0.76, "rev-vdW-DF2": -0.79, "RPBE": -0.33, "ωB97M-V": -0.7}, "agreement": "The slab's 4 methods with dispersion agree on the sign, and span 0.26 eV, or 27% of r²SCAN+rVV10's value. RPBE, without dispersion, has the same sign as r²SCAN+rVV10.", "zero_point_term_to_add_eV": {"r²SCAN+rVV10": 0.06}}, {"quantity": "reverse barrier", "definition": "The energy of the saddle less that of the path's end.", "eV": {"r²SCAN+rVV10": 0.37, "HSE06-D3(BJ)": 0.43, "rev-vdW-DF2": 0.36, "RPBE": 0.38, "ωB97M-V": 0.59}, "agreement": "The slab's 4 methods with dispersion span 0.23 eV, or 62% of r²SCAN+rVV10's value.", "zero_point_term_to_add_eV": {"r²SCAN+rVV10": -0.18}}, {"quantity": "largest rise", "definition": "Each method's own largest rise from one state to a later one, between the reactants and the products, among the states that it calculated. In r²SCAN+rVV10 it's from the adsorbed complex to the products apart.", "eV": {"r²SCAN+rVV10": 2.46, "HSE06-D3(BJ)": 2.14, "rev-vdW-DF2": 2.64, "RPBE": 0.71, "ωB97M-V": 2.21}, "agreement": "The slab's 4 methods with dispersion span 0.50 eV, or 20% of r²SCAN+rVV10's value."}, {"quantity": "adsorption energy", "definition": "The energy of the adsorbed complex less that of the reactants apart. It's negative where the gas binds, before it reacts. Only places near the reacting sites were searched.", "eV": {"r²SCAN+rVV10": -1.7, "HSE06-D3(BJ)": -1.32, "rev-vdW-DF2": -2.05, "RPBE": -0.86, "ωB97M-V": -1.41}, "agreement": "The slab's 4 methods with dispersion agree on the sign, and span 0.73 eV, or 43% of r²SCAN+rVV10's value. RPBE, without dispersion, has the same sign as r²SCAN+rVV10.", "zero_point_term_to_add_eV": {"r²SCAN+rVV10": 0.27}}, {"quantity": "reaction energy", "definition": "The energy of the products apart less that of the reactants apart. It's negative where the step releases energy. The surface after was relaxed from this path's end, and may not be in its lowest form.", "eV": {"r²SCAN+rVV10": 0.76, "HSE06-D3(BJ)": 0.82, "rev-vdW-DF2": 0.59, "RPBE": -0.15, "ωB97M-V": 0.8}, "agreement": "The slab's 4 methods with dispersion agree on the sign, and span 0.23 eV, or 30% of r²SCAN+rVV10's value. RPBE, without dispersion, has the opposite sign to r²SCAN+rVV10."}, {"quantity": "reaction energy before anything leaves", "definition": "The energy of the path's end less that of the reactants apart.", "eV": {"r²SCAN+rVV10": -1.33, "HSE06-D3(BJ)": -1.19, "rev-vdW-DF2": -1.15, "RPBE": -0.71, "ωB97M-V": -1.29}, "agreement": "The slab's 4 methods with dispersion agree on the sign, and span 0.18 eV, or 14% of r²SCAN+rVV10's value. RPBE, without dispersion, has the same sign as r²SCAN+rVV10.", "zero_point_term_to_add_eV": {"r²SCAN+rVV10": 0.24}}, {"quantity": "desorption energy of what leaves", "definition": "The energy of the products apart less that of the path's end. It includes the surface's relaxation afterwards, and no barrier to it was searched for.", "eV": {"r²SCAN+rVV10": 2.09, "HSE06-D3(BJ)": 2.01, "rev-vdW-DF2": 1.74, "RPBE": 0.56, "ωB97M-V": 2.08}, "agreement": "The slab's 4 methods with dispersion agree on the sign, and span 0.35 eV, or 17% of r²SCAN+rVV10's value. RPBE, without dispersion, has the same sign as r²SCAN+rVV10."}], "rate_constants": {"about": "log₁₀ of rates in s⁻¹ over one saddle at one site, by harmonic transition-state theory. Each takes its method's energies, and r²SCAN+rVV10's quantum vibrations of the atoms that the zero-point terms cover, with those under 50 cm⁻¹ raised to that. The spread is that of the methods with dispersion. It isn't the whole error, since tunnelling, other paths, anharmonic motion and the other atoms' entropy are left out. None is given where a barrier is too low for the theory, or from a molecule that the method binds by under 3kT. They haven't been checked against measurements, and aren't rates of growth or etching.", "tables": [{"of": "From the adsorbed complex over the saddle. The molecule can desorb instead, so this doesn't rank gases by how readily they react. The products lie above this saddle, so the whole step can be far slower.", "rates": [{"celsius": 100, "log10_per_second": {"r²SCAN+rVV10": 5.9, "HSE06-D3(BJ)": 8.2, "rev-vdW-DF2": -1.3, "RPBE": 8.6, "ωB97M-V": 6.2}, "spread_in_decades": 9.5}, {"celsius": 200, "log10_per_second": {"r²SCAN+rVV10": 7.4, "HSE06-D3(BJ)": 9.3, "rev-vdW-DF2": 1.8, "RPBE": 9.6, "ωB97M-V": 7.7}, "spread_in_decades": 7.5}, {"celsius": 300, "log10_per_second": {"r²SCAN+rVV10": 8.5, "HSE06-D3(BJ)": 10.0, "rev-vdW-DF2": 3.8, "RPBE": 10.3, "ωB97M-V": 8.7}, "spread_in_decades": 6.2}, {"celsius": 400, "log10_per_second": {"r²SCAN+rVV10": 9.2, "HSE06-D3(BJ)": 10.5, "rev-vdW-DF2": 5.2, "RPBE": 10.7, "ωB97M-V": 9.4}, "spread_in_decades": 5.3}]}, {"of": "Backwards from the path's end over the saddle. The molecule can desorb instead, so this doesn't rank gases by how readily they react.", "rates": [{"celsius": 100, "log10_per_second": {"r²SCAN+rVV10": 9.8, "HSE06-D3(BJ)": 8.9, "rev-vdW-DF2": 9.9, "RPBE": 9.6, "ωB97M-V": 6.8}, "spread_in_decades": 3.1}, {"celsius": 200, "log10_per_second": {"r²SCAN+rVV10": 10.3, "HSE06-D3(BJ)": 9.6, "rev-vdW-DF2": 10.4, "RPBE": 10.2, "ωB97M-V": 7.9}, "spread_in_decades": 2.5}, {"celsius": 300, "log10_per_second": {"r²SCAN+rVV10": 10.7, "HSE06-D3(BJ)": 10.1, "rev-vdW-DF2": 10.7, "RPBE": 10.5, "ωB97M-V": 8.7}, "spread_in_decades": 2.0}, {"celsius": 400, "log10_per_second": {"r²SCAN+rVV10": 10.9, "HSE06-D3(BJ)": 10.4, "rev-vdW-DF2": 11.0, "RPBE": 10.8, "ωB97M-V": 9.3}, "spread_in_decades": 1.7}]}]}, "notes": ["A separate search over sites and conformers found no product of this equation alone that lies more than 0.05 eV below this path's.", "HSE06-D3(BJ)'s values are less sure, since the program warned of the surface before the step, the saddle and the path's end (dispersion reference change)."], "states": {"about": "All of these are r²SCAN+rVV10's, unless a key names another method. An atom's number is its place in the cell, and a bonded neighbour is any atom within about 1.3 times the sum of the covalent radii, which at a saddle can be a mere contact. Energies count from the surface before the step, with any arriving gas far away. An imaginary wavenumber is from DFT's curvature along a direction that the optimiser's model gave, so its size is a lower limit. Stiff vibrations are the harmonic ones above 1300 cm⁻¹, of the atoms around the reacting bonds alone. Atoms' moments are Hirshfeld's. A slab's gap and edges are those of the whole thin slab at its k-points, surface states and underside included, so they aren't the material's own. Where a molecule has no bound empty level, its LUMO is a state of its box. The dipole is the whole cell's, and is positive where its positive end is on top.", "in_order": [{"state": "the surface before the step", "is": "a minimum", "lengths_Å": {"Ni112–N116": 2.02, "Ni112–N119": 2.01}, "stiff_vibrations_per_cm": [1325, 1336, 1401, 1540, 2948, 2989, 3745], "bonded_neighbours_Å": {"Ni112": "O105 1.85, O98 2.10, N119 2.01, N116 2.02", "N116": "C117 1.35, C114 1.47, Ni112 2.02", "N119": "C117 1.31, C120 1.46, Ni112 2.01"}, "bader_charges_e": {"Ni112": 1.21, "N116": -1.22, "N119": -1.31}, "moments_muB": {"cell": 2.0, "Ni112": 1.67}, "gap_eV": {"r²SCAN+rVV10": 1.98, "HSE06-D3(BJ)": 3.85}, "band_edges_from_the_vacuum_eV": {"r²SCAN+rVV10": {"highest_filled": -5.2, "lowest_empty": -3.22}, "HSE06-D3(BJ)": {"highest_filled": -5.86, "lowest_empty": -2.02}}, "dipole_e_Å": 0.7}, {"state": "the first arriving gas", "is": "a molecule of H₂O", "lengths_Å": {"O140–H141": 0.96}, "stiff_vibrations_per_cm": [1642, 3811, 3913], "bonded_neighbours_Å": {"O140": "H141 0.96, H142 0.96", "H141": "O140 0.96"}, "bader_charges_e": {"O140": -1.13, "H141": 0.57}, "homo_lumo_gap_eV": {"r²SCAN+rVV10": 7.22, "HSE06-D3(BJ)": 7.97}}, {"state": "the second arriving gas", "is": "a molecule of H₂O", "lengths_Å": {"O143–H144": 0.96}, "stiff_vibrations_per_cm": [1642, 3811, 3913], "bonded_neighbours_Å": {"O143": "H144 0.96, H145 0.96", "H144": "O143 0.96"}, "bader_charges_e": {"O143": -1.13, "H144": 0.57}, "homo_lumo_gap_eV": {"r²SCAN+rVV10": 7.22, "HSE06-D3(BJ)": 7.97}}, {"state": "the adsorbed complex", "is": "a minimum off the path, the lowest that was found with the gas whole, which may lie at another site", "energy_eV": -1.7, "lengths_Å": {"H141–O143": 4.08, "O143–H144": 0.99, "O140–H141": 0.97, "O140–Ni112": 1.92, "O143–H101": 1.55}, "bonded_neighbours_Å": {"H101": "O97 1.01", "Ni112": "O105 1.86, O140 1.92, N116 1.90, N119 1.91, C117 2.31", "O140": "H141 0.97, H142 0.99, Ni112 1.92", "H141": "O140 0.97", "O143": "H145 0.97, H144 0.99", "H144": "O143 0.99"}, "bader_charges_e": {"H101": 0.66, "Ni112": 1.0, "O140": -1.19, "H141": 0.62, "O143": -1.23, "H144": 0.63, "sum over the atoms from the gas": 0.09}, "gap_eV": {"r²SCAN+rVV10": 2.08, "HSE06-D3(BJ)": 4.34}, "dipole_e_Å": 0.64, "other_bonds_since_the_reactants": "O98–Ni112 parted"}, {"state": "the path's start", "is": "a minimum", "energy_eV": -1.08, "lengths_Å": {"H141–O143": 1.56, "H144–N116": 1.7, "Ni112–O140": 2.06, "O143–H144": 1.01, "O140–H141": 1.02, "Ni112–N116": 2.06, "Ni112–N119": 2.02}}, {"state": "the saddle", "is": "a saddle", "energy_eV": -0.96, "lengths_Å": {"H141–O143": 1.26, "H144–N116": 1.29, "Ni112–O140": 2.01, "O143–H144": 1.21, "O140–H141": 1.16, "Ni112–N116": 2.11, "Ni112–N119": 2.03}, "angles_deg": {"H144–O143–H141": 92, "O140–H141–O143": 166, "O143–H144–N116": 167, "Ni112–N116–H144": 94, "H141–O140–Ni112": 100, "N116–Ni112–O140": 99, "N119–Ni112–O140": 100}, "imaginary_wavenumber_per_cm": 1040, "bonded_neighbours_Å": {"Ni112": "O105 1.89, O140 2.01, N119 2.03, N116 2.11", "N116": "H144 1.29, C117 1.38, C114 1.47, Ni112 2.11", "N119": "C117 1.30, C120 1.46, Ni112 2.03", "O140": "H142 0.96, H141 1.16, Ni112 2.01", "H141": "O140 1.16", "O143": "H145 0.96, H144 1.21", "H144": "O143 1.21, N116 1.29"}, "bader_charges_e": {"Ni112": 1.28, "N116": -1.21, "N119": -1.29, "O140": -1.21, "H141": 0.64, "O143": -1.2, "H144": 0.57}, "moments_muB": {"cell": 2.0, "Ni112": 1.68}, "gap_eV": {"r²SCAN+rVV10": 2.58, "HSE06-D3(BJ)": 4.61}, "dipole_e_Å": 0.77}, {"state": "the path's end", "is": "a minimum", "energy_eV": -1.33, "lengths_Å": {"H141–O143": 1.0, "H144–N116": 1.03, "Ni112–O140": 1.95, "O143–H144": 1.91, "O140–H141": 1.64, "Ni112–N116": 2.14, "Ni112–N119": 2.07}, "bonded_neighbours_Å": {"Ni112": "O105 1.89, O140 1.95, N119 2.07, N116 2.14", "N116": "H144 1.03, C117 1.44, C114 1.49, Ni112 2.14", "N119": "C117 1.28, C120 1.46, Ni112 2.07", "O140": "H142 0.96, Ni112 1.95", "H141": "O143 1.00", "O143": "H145 0.96, H141 1.00", "H144": "N116 1.03"}, "bader_charges_e": {"Ni112": 1.28, "N116": -1.1, "N119": -1.27, "O140": -1.21, "H141": 0.64, "O143": -1.23, "H144": 0.45}, "moments_muB": {"cell": 2.0, "Ni112": 1.68}, "gap_eV": {"r²SCAN+rVV10": 2.7, "HSE06-D3(BJ)": 5.01}, "dipole_e_Å": 1.02}, {"state": "the surface after the step", "is": "a minimum", "lengths_Å": {"Ni112–O140": 1.79}, "stiff_vibrations_per_cm": [3692, 3809], "bonded_neighbours_Å": {"Ni112": "O105 1.78, O140 1.79, O98 2.10", "O140": "H142 0.96, Ni112 1.79"}, "bader_charges_e": {"Ni112": 1.23, "O140": -1.16}, "moments_muB": {"cell": 2.0, "Ni112": 1.64, "O140": 0.15, "O105": 0.13}, "gap_eV": {"r²SCAN+rVV10": 2.48, "HSE06-D3(BJ)": 4.95}, "band_edges_from_the_vacuum_eV": {"r²SCAN+rVV10": {"highest_filled": -6.84, "lowest_empty": -4.36}, "HSE06-D3(BJ)": {"highest_filled": -8.19, "lowest_empty": -3.25}}, "dipole_e_Å": -0.1}, {"state": "the first leaving gas", "is": "a molecule of C₈H₁₈N₂", "lengths_Å": {"H144–N116": 1.01}, "stiff_vibrations_per_cm": [1350, 1365, 1513, 1671, 2947, 3055, 3606], "bonded_neighbours_Å": {"N116": "H144 1.01, C117 1.37, C114 1.46", "N119": "C117 1.28, C120 1.45", "H144": "N116 1.01"}, "bader_charges_e": {"N116": -1.21, "N119": -1.27, "H144": 0.38}, "homo_lumo_gap_eV": {"r²SCAN+rVV10": 4.93, "HSE06-D3(BJ)": 5.2}}, {"state": "the second leaving gas", "is": "a molecule of H₂O", "lengths_Å": {"H141–O143": 0.96}, "stiff_vibrations_per_cm": [1642, 3810, 3913], "bonded_neighbours_Å": {"H141": "O143 0.96", "O143": "H141 0.96, H145 0.96"}, "bader_charges_e": {"H141": 0.57, "O143": -1.14}, "homo_lumo_gap_eV": {"r²SCAN+rVV10": 7.22, "HSE06-D3(BJ)": 7.97}}]}, "structures": {"about": "Positions in Å of the reacting groups and the atoms that hold them, with the vacuum along +z. The slab is periodic in its plane, so two bonded atoms may be printed a cell apart. The minima and saddles are r²SCAN+rVV10's.", "the path's start": "O105 4.71 11.55 14.23; Ni112 3.20 11.24 15.34; C113 5.09 13.81 16.89; C114 5.11 12.46 17.60; C115 6.39 11.70 17.26; N116 3.97 11.65 17.21; C117 2.71 11.92 17.65; C118 2.45 12.56 18.97; N119 1.81 11.54 16.78; C120 0.39 11.39 17.06; C121 -0.43 12.51 16.43; C122 -0.08 10.02 16.57; H123 5.93 14.44 17.21; H124 5.17 13.66 15.81; H125 4.16 14.35 17.09; H126 5.09 12.63 18.69; H127 6.46 10.76 17.82; H128 6.39 11.46 16.19; H129 7.27 12.29 17.49; H130 1.39 12.75 19.13; H131 2.82 11.93 19.78; H132 2.98 13.51 19.04; H133 0.23 11.42 18.15; H134 -1.48 12.43 16.72; H135 -0.39 12.45 15.34; H136 -0.06 13.49 16.74; H137 0.05 9.95 15.49; H138 0.48 9.22 17.05; H139 -1.14 9.88 16.78; O140 3.20 9.18 15.30; H141 3.47 8.93 16.25; H142 2.32 8.81 15.14; O143 4.04 9.01 17.71; H144 4.13 10.01 17.64; H145 4.93 8.66 17.77", "the saddle": "O105 4.71 11.59 14.24; Ni112 3.21 11.13 15.31; C113 5.00 13.73 16.93; C114 5.14 12.36 17.59; C115 6.43 11.68 17.17; N116 4.02 11.49 17.23; C117 2.74 11.77 17.66; C118 2.48 12.36 19.01; N119 1.85 11.41 16.79; C120 0.42 11.30 17.05; C121 -0.35 12.45 16.43; C122 -0.07 9.95 16.53; H123 5.81 14.40 17.24; H124 5.05 13.61 15.84; H125 4.05 14.21 17.18; H126 5.16 12.50 18.69; H127 6.58 10.74 17.70; H128 6.40 11.48 16.09; H129 7.29 12.33 17.38; H130 1.43 12.60 19.17; H131 2.82 11.67 19.79; H132 3.06 13.28 19.13; H133 0.26 11.31 18.14; H134 -1.40 12.40 16.71; H135 -0.31 12.40 15.34; H136 0.05 13.41 16.75; H137 0.08 9.90 15.45; H138 0.47 9.13 17.00; H139 -1.13 9.83 16.72; O140 3.31 9.12 15.31; H141 3.72 8.93 16.37; H142 2.45 8.69 15.21; O143 4.21 9.03 17.53; H144 4.23 10.24 17.47; H145 5.11 8.70 17.51", "the path's end": "O105 4.72 11.63 14.26; Ni112 3.28 10.90 15.24; C113 4.60 13.40 17.17; C114 5.11 12.04 17.61; C115 6.47 11.71 17.00; N116 4.16 10.98 17.19; C117 2.83 11.03 17.74; C118 2.67 10.99 19.22; N119 1.95 11.03 16.82; C120 0.51 10.94 17.05; C121 -0.18 12.18 16.50; C122 0.00 9.66 16.38; H123 5.28 14.18 17.50; H124 4.53 13.44 16.08; H125 3.61 13.62 17.59; H126 5.20 12.02 18.71; H127 6.82 10.73 17.34; H128 6.39 11.70 15.91; H129 7.20 12.46 17.30; H130 1.63 11.03 19.54; H131 3.13 10.07 19.59; H132 3.21 11.82 19.67; H133 0.31 10.88 18.12; H134 -1.24 12.16 16.77; H135 -0.12 12.21 15.41; H136 0.26 13.09 16.90; H137 0.18 9.71 15.30; H138 0.51 8.78 16.78; H139 -1.07 9.56 16.55; O140 3.29 8.95 15.19; H141 3.73 8.35 16.65; H142 2.47 8.57 14.87; O143 4.09 8.20 17.57; H144 4.54 10.05 17.40; H145 4.68 7.45 17.49"}, "notes_on_the_results": {"doubts": ["The path's start lies 0.61 eV above the adsorbed complex. No path up to it was converged, so a higher saddle may lie there. Or a much easier way may start from that complex.", "The total spin changes between the reactants apart and the adsorbed complex. The crossing between the spin states wasn't calculated, and may lie higher or slow the step."]}, "run_times": ["search for the lowest product with the learned potential PET-MAD and D3(BJ), 2 runs (145 to 167 atoms): 1,009 to 1,120 s each on 16 vCPUs (AMD EPYC).", "first guesses at the step's saddles with the learned potential PET-MAD and D3(BJ), 2 runs (145 to 167 atoms): 482 to 682 s each on 16 vCPUs (Intel Xeon).", "relaxations with a learned potential, and not DFT, 3 runs (114 to 145 atoms): 24 to 93 s each on one shared H100.", "checks of the proposed structures with the learned potential PET-MAD and D3(BJ), 3 runs (145 to 167 atoms): 249 to 1,075 s each on 8 vCPUs (AMD EPYC, Intel Xeon).", "r²SCAN+rVV10 relaxation in our DFT code, with the learned potential PET-MAD choosing the steps, 24 runs (112 to 145 atoms): 32 to 1,234 s each on 16 vCPUs (AMD EPYC, Intel Xeon).", "r²SCAN+rVV10 single point in our DFT code, with a search for lower electronic states, 24 runs (112 to 145 atoms): 43 to 1,044 s each on 16 vCPUs (AMD EPYC, AMD EPYC 9755, Intel Xeon, Intel Xeon 6975P-C, Intel Xeon Platinum 8259CL).", "r²SCAN+rVV10 relaxation of a molecule in our DFT code, with the learned potential PET-MAD choosing the steps (55 atoms): 195 s on 16 vCPUs (AMD EPYC).", "r²SCAN+rVV10 single point of a molecule in our DFT code, with a search for lower electronic states (55 atoms): 67 s on 16 vCPUs (AMD EPYC).", "search for the step's paths with the learned potential PET-MAD and D3(BJ) (145 atoms): 12,522 s on 16 vCPUs (AMD EPYC).", "searches for saddles and their ends with a learned potential, and not DFT, 3 runs (145 atoms): 12 to 393 s each on one shared H100.", "turning groups about their bonds, with no energies: 3 s on 4 vCPUs (AMD EPYC).", "r²SCAN+rVV10 relaxation of a molecule in our DFT code, with the learned potential PET-MAD choosing the steps, 4 runs (3 to 28 atoms): 12 to 126 s each on 8 vCPUs (AMD EPYC, Intel Xeon).", "r²SCAN+rVV10 single point of a molecule in our DFT code, with a search for lower electronic states, 4 runs (3 to 28 atoms): 15 to 103 s each on 8 vCPUs (AMD EPYC, AMD EPYC 9755, Intel Xeon).", "r²SCAN+rVV10 search for saddles and their ends in our DFT code, with the learned potential PET-MAD choosing the steps (145 atoms): 7,258 s on 16 vCPUs (Intel Xeon).", "rev-vdW-DF2 single point of a molecule in our DFT code, with a search for lower electronic states, 3 runs (3 to 28 atoms): 11 to 35 s each on 8 vCPUs (AMD EPYC, AMD EPYC 9755).", "RPBE single point of a molecule in our DFT code, with a search for lower electronic states, 3 runs (3 to 28 atoms): 6 to 22 s each on 8 vCPUs (AMD EPYC, AMD EPYC 9755).", "HSE06-D3(BJ) single point of a molecule in our DFT code, with a search for lower electronic states, 2 runs (3 atoms): 12 to 17 s each on 8 vCPUs (AMD EPYC).", "ωB97M-V single point of a molecule in our DFT code, with a search for lower electronic states, 2 runs (3 atoms): 34 to 52 s each on 8 vCPUs (AMD EPYC, AMD EPYC 9755).", "HSE06-D3(BJ) single point of a molecule in our DFT code, with a search for lower electronic states (28 atoms): 51 s on 16 vCPUs (Intel Xeon).", "ωB97M-V single point of a molecule in our DFT code, with a search for lower electronic states (28 atoms): 172 s on 16 vCPUs (Intel Xeon).", "rev-vdW-DF2 single point in our DFT code, with a search for lower electronic states (139 atoms): 135 s on 16 vCPUs (AMD EPYC).", "RPBE single point in our DFT code, with a search for lower electronic states (139 atoms): 50 s on 16 vCPUs (AMD EPYC).", "HSE06-D3(BJ) single point in our DFT code, with a search for lower electronic states (139 atoms): 22 s on one H100.", "ωB97M-V single point in our DFT code, with a search for lower electronic states (139 atoms): 53 s on one H100.", "rev-vdW-DF2 single points on 4 structures in our DFT code, with a search for lower electronic states (145 atoms): 438 s on 16 vCPUs (AMD EPYC).", "RPBE single points on 4 structures in our DFT code, with a search for lower electronic states (145 atoms): 317 s on 16 vCPUs (Intel Xeon 6975P-C).", "HSE06-D3(BJ) single points on 4 structures in our DFT code, with a search for lower electronic states (145 atoms): 5,244 s on 16 vCPUs (Intel Xeon).", "a run of our DFT code that needed more memory (145 atoms): 7,680 s on 16 vCPUs (Intel Xeon).", "ωB97M-V single points on 4 structures in our DFT code, with a search for lower electronic states (145 atoms): 5,337 s on 32 vCPUs (Intel Xeon).", "r²SCAN+rVV10 force constants by finite differences in our DFT code, 5 runs (114 to 145 atoms): 983 to 1,752 s each on 16 vCPUs (AMD EPYC, Intel Xeon).", "r²SCAN+rVV10 force constants by finite differences in our DFT code, 3 runs (3 to 28 atoms): 35 to 591 s each on 8 vCPUs (AMD EPYC, AMD EPYC 9755)."]}